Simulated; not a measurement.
{"formula": "Cd2Ge2As3P", "space_group": "C2", "property": "effective masses", "method": {"name": "r²SCAN+rVV10 without spin–orbit coupling or phonons, as the bare bands' conductivity masses, averaged over each edge's carriers at 300 K", "program": "The DFT code and BoltzTraP2 26.3.1"}, "notes": ["A carrier's mass is the harmonic mean over directions.", "The distance to the next band is the least at one k-point, among the states within 0.1 eV of the edge."], "caution": "Some of these results are doubtful; see the notes after them.", "values": {"electron_mass_mₑ": 0.049, "electron_masses_by_direction_mₑ": {"at 8° from the normal to the bc plane": 0.04, "at 8° from c": 0.055, "along b": 0.057}, "electron_density_of_states_mass_mₑ": 0.045, "effective_density_of_conduction_states_at_300_K_per_cm3": 2.4e+17, "conduction_bottom_at": "Γ", "distance_to_the_next_conduction_band_eV": 0.92, "hole_mass_mₑ": 0.23, "hole_masses_by_direction_mₑ": {"at 15° from the normal to the bc plane": 0.12, "along b": 0.4, "at 15° from c": 0.41}, "hole_density_of_states_mass_mₑ": 0.27, "effective_density_of_valence_states_at_300_K_per_cm3": 3.6e+18, "valence_top_at": "Γ", "distance_to_the_next_valence_band_eV": 0.15}, "structure": {"cell": {"a": 12.543, "b": 5.92, "c": 5.877, "beta": 117.45}, "sites": [["Cd", "4c", 0.1205, 0, 0.8615], ["Ge", "4c", 0.1236, 0.5127, 0.3783], ["As", "2a", 0, 0.2883, 0], ["As", "4c", 0.2503, 0.2605, 0.7241], ["P", "2b", 0, 0.7231, 0.5]], "relaxed_in": "r²SCAN+rVV10", "starting_structure": "a calculated one from the Open Quantum Materials Database"}, "ground_state": {"method": "r²SCAN+rVV10", "program": "dft", "energy_above_hull_meV_per_atom": 2, "magnetic_order": "none"}, "notes_on_the_results": {"notes": ["The gap of these bands, 0.44 eV, is well under HSE06's with spin–orbit coupling, 0.79, so a light band's mass is probably too light.", "The remaining notes are on the crystal's structure and ground state.", "In r²SCAN+rVV10, a gap as narrow as this crystal's is often half the real one, or less."], "on_the_method": {"known_error": "These bands' gap is far from HSE06's, which our tests don't cover, and a light band's mass can then be off by a factor of two or more."}}, "run_times": {"this_property": ["r²SCAN+rVV10 single point with band energies, 5 runs (8 atoms, 135 k-points): from 13 s (bands at 72 k-points) to 43 s (bands at 265 k-points) on 16 vCPUs (AMD EPYC), summing to 2.3 min.", "r²SCAN+rVV10 single point with band energies (8 atoms, 135 k-points, bands at 39 k-points): 26 s on 4 vCPUs (AMD EPYC).", "BoltzTraP2, band interpolation and Boltzmann transport (8 atoms, 4 bands, 611 irreducible k-points): 32 s on 4 vCPUs (AMD EPYC).", "Together these used 40 vCPU-minutes."]}}